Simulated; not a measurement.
{"formula": "LaNiBN", "space_group": "P4/nmm", "property": "pair of antisites", "of": {"defect": "B and Ni on each other's sites", "charge": 0}, "method": {"name": "r²SCAN supercell, relaxed in a fixed cell", "program": "dft", "known_error": "It wasn't checked against measurement; in our tests larger cells changed it by up to 0.52 eV, and may change it by more where the two atoms aren't neighbours or leave their sites."}, "notes": ["Two nearby atoms of unlike elements, from among B, La and Ni, were exchanged in a supercell of 64 atoms that repeats every 10.5 Å, and all atoms were relaxed in the fixed cell."], "values": {"energy_to_exchange_two_nearby_atoms_eV": 1.89}, "structure": {"origin_choice": 2, "cell": {"a": 3.736, "c": 7.437}, "sites": [["La", "2c", 0.25, 0.25, 0.3231], ["Ni", "2a", 0.75, 0.25, 0], ["B", "2c", 0.25, 0.25, 0.8589], ["N", "2c", 0.25, 0.25, 0.6645]], "relaxed_in": "r²SCAN", "starting_structure": "a calculated one from the Materials Project"}, "ground_state": {"method": "r²SCAN", "program": "dft", "energy_above_hull_meV_per_atom": 4, "magnetic_order": "none"}, "notes_on_the_results": {"notes": ["The cheapest pair that stays exchanged is B–Ni (2.14 Å), whose exchange takes 1.89 eV.", "The mean distance to the atoms that were nearest to each site goes from 1.45 to 1.95 Å with Ni on B's site (1 N) and from 2.14 to 1.95 Å with B on Ni's site (1 Ni and 3 B, which end at 1.76 to 2.07 Å). The distances that shorten by 0.4 Å or more, to under 3.6 Å, are 2 B–Ni from 2.64 to 2.24 Å, 2 B–Ni from 3.37 to 2.72 Å, 2 B–Ni from 3.74 to 3.24 Å and 1 B–B from 3.74 to 3.31 Å.", "The final run's finer k-points raised the swap's energy by 0.11 eV, which is included. A learned potential (PET-OMat) gave DFT its first guesses, and found no other low minimum by pushing the atoms around this pair, leaving aside any in which it goes back. Also relaxed: La–Ni (4.82 Å), 4.64 eV higher; B–La (3.45 Å), 9.09 eV higher. Part of that comparison is only on the relaxation's coarser k-points. La–Ni (3.04 Å) and B–La (2.97 Å) don't count, since on relaxing one of the two atoms goes back to its own site. A further pair was relaxed only with that potential, which puts La–Ni (5.37 Å) higher, though it can misrank them."]}, "run_times": {"this_property": ["The learned potential PET-OMat, relaxations of a supercell with an antisite pair, 2 runs (64 atoms, 3 defect positions): 46 to 61 s each on 16 vCPUs.", "r²SCAN relaxation in a fixed cell, 7 runs (64 atoms, 3×3×3 k-mesh): from 43 s to 3.8 min (both of those: 12 steps) on 16 vCPUs (AMD EPYC), summing to 14 min.", "r²SCAN single point, 12 runs (64 atoms): from 64 s (3×3×3 k-mesh, spin-polarised) to 5.5 min (192 k-points) on 16 vCPUs (AMD EPYC), summing to 24 min.", "r²SCAN single point, 2 runs (8 atoms): 7 s (216 k-points) and 18 s (1,536 k-points) on 4 vCPUs.", "Together these used 11 vCPU-hours.", "Its runs, timed or not, include those on the perfect crystal."]}}